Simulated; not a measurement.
{"formula": "BiSc2TaO8", "space_group": "Cmmm", "property": "electronic permittivity and Born charges", "method": {"name": "HSE06 perturbation theory, with the ions held, on the structure from r²SCAN", "program": "dft", "known_error": "In our tests of HSE06 on 19 crystals without moments, the electronic permittivity was typically 2% from the measured one, and at worst 35% too low."}, "notes": ["The indices and the reflectance, at normal incidence, hold well below the gap and above the vibrations, and the polarisability is by Clausius and Mossotti's relation. A single permittivity is a mean over directions, and the single index and the reflectance follow from the mean electronic permittivity. The principal indices are listed lowest first, and the birefringence is their spread.", "Tensors have x along a and y in the plane of a and b, and a Born tensor is that of the atom at its site's listed position, with a row for each direction of the field. An element's sites are numbered in the structure's order.", "The structure's stability wasn't tested in HSE06.", "The values leave out spin–orbit coupling."], "caution": "Some of these results are doubtful; see the notes after them.", "values": {"electronic_permittivity": 4.72, "refractive_index": 2.17, "principal_refractive_indices": [1.966, 2.252, 2.288], "birefringence": 0.322, "reflectance_below_the_gap": 0.137, "electronic_polarisability_Å3_per_formula_unit": 19.6, "electronic_permittivity_tensor": [[5.07, 0, 0], [0, 3.86, 0], [0, 0, 5.23]], "born_charges_e": [{"site": "Bi", "mean": 4.97, "tensor": [[4.63, 0, 0], [0, 3.79, 0], [0, 0, 6.5]]}, {"site": "Sc", "mean": 4.35, "tensor": [[4.45, 0, 0], [0, 4.39, 0], [0, 0, 4.2]]}, {"site": "Ta", "mean": 7.02, "tensor": [[7.65, 0, 0], [0, 4.75, 0], [0, 0, 8.68]]}, {"site": "O1", "mean": -2.31, "tensor": [[-3.16, 0, 0], [0, -1.24, 0], [0, 0, -2.52]]}, {"site": "O2", "mean": -2.87, "tensor": [[-4.81, 0, 0], [0, -1.32, 0], [0, 0, -2.47]]}, {"site": "O3", "mean": -2.59, "tensor": [[-1.31, 0, 0], [0, -3.05, 0.3], [0, 0.54, -3.4]]}]}, "structure": {"cell": {"a": 6.67, "b": 6.898, "c": 6.452}, "sites": [["Bi", "2a", 0, 0, 0], ["Sc", "4l", 0, 0.5, 0.2584], ["Ta", "2d", 0, 0, 0.5], ["O", "4g", 0.3051, 0, 0], ["O", "4h", 0.2951, 0, 0.5], ["O", "8n", 0, 0.1911, 0.2641]], "relaxed_in": "r²SCAN", "starting_structure": "a calculated one from the Alexandria database"}, "ground_state": {"method": "r²SCAN", "program": "dft", "energy_above_hull_meV_per_atom": 59, "magnetic_order": "none"}, "notes_on_the_results": {"notes": ["Where the gap without exact exchange is narrow or closed, as it is here, HSE06's electronic permittivity can be far off. In our test on PbS, as HSE06 relaxed it, it was 24% too low.", "The remaining notes are on the crystal's structure and ground state.", "At its size, the gap in r²SCAN is typically 20 to 40% too narrow, by our tests, and can be under half the real one."]}, "run_times": {"this_property": ["HSE06 single point (12 atoms, 72 k-points): 12 s on 16 vCPUs (Intel Xeon).", "HSE06 DFPT permittivity and Born charges with their ground state (12 atoms, 72 k-points, further k-points of its own for the field's response): 1.7 min on 16 vCPUs (Intel Xeon).", "Together these used 30 vCPU-minutes."]}}